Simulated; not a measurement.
{"film": "amorphous In–Ga–Zn oxide (In:Ga:Zn = 2:3:1)", "atoms_in_a_cell": {"In": 24, "Ga": 36, "Zn": 12, "O": 102}, "method": "Plane-wave PAW calculations in our DFT code, on periodic amorphous cells of about 72 metal atoms, which a learned potential quenched and r²SCAN relaxed. The other methods are single points there, and the nuclei are at rest. DD-PBE0 has 1/ε∞ of exact exchange, and HISS is a double range-separated hybrid. DD-RSH-CAM has Thomas and Fermi's range here, counting the d shells, which isn't fitted to ε(q) as the published method's is. In the gaps that share is 0.282 and that range 1.29 Å⁻¹, while for ε∞ DD-PBE0's share is 1.11 over r²SCAN's ε∞ of the cell. The structures are from the one k-point (¼, ¼, ¼), and the levels and masses from a 2×2×2 mesh that includes Γ. Permittivities are by perturbation theory, with the field on a shifted 2×2×2 mesh. The middle of the smooth cutoff is at 540 eV, or 510 in the hybrids and 570 in TASK, and the ageing's trials were at 330.", "film's_making": "The film is modelled by 8 cubic, periodic and stoichiometric cells of 174 atoms, with no surface and no hydrogen of their own. A learned potential cooled each from a melt, at 10 K/ps from 1,900 to 700 K, at no pressure. r²SCAN relaxed the cells to zero pressure, though a cube keeps a shear stress of about 1 GPa, and aged them: it put a vacancy (neutral, and +2) or a proton at each O, or a hydride beside each metal atom, relaxed, undid that and relaxed again, and kept any form that was over 0.04 eV lower with no O–O or metal–metal bond. A wider search can still find lower ones. A sputtered or ALD film isn't made so, and its structure may differ.", "definitions": "The gap is from the highest filled level to the lowest empty one. The former is a localised tail state, so it isn't a Tauc gap. An edge's zero is the electrostatic potential within 0.5 Å of the O nuclei, less the free atom's, as a mean. It depends on the PAW datasets, so only changes between films in one method mean anything. Those aren't band offsets, since the zero moves with O's neighbours, as a core level does. The mass is the mean of three at the conduction band's minimum, with no carriers. The ions' part is harmonic and at fixed strain, and one soft mode can raise it greatly, so a film's is its cells' median. A metal atom is bonded to each O within 2.65 Å for In, 2.4 for Ga and 2.5 for Zn. The number of atoms that a state is spread over is the inverse of the sum of their shares' squares. Bragg strength is the mean of the three largest |⟨exp(ik·r)⟩|², and crystal-like atoms are counted by Steinhardt's q₆, each for the more ordered of the cations and the anions. A cell that passed 0.35 or 25% was dropped.", "known_errors": "In one cell of InGaZnO₄, Γ alone gave gaps within 0.05 eV (1.1%) of this mesh's in r²SCAN, TASK, HSE06, PBE0, DD-RSH-CAM and G₀W₀, and finer meshes raised r²SCAN's ε∞ by 0.4%. G₀W₀'s gap there, at Γ, was 21% wider from HSE06 than from r²SCAN. Before any ageing, eight cells of InGaZnO₄ that were three times as large had mean gaps at Γ 11 ± 4% narrower in r²SCAN and 7 ± 2% in HSE06 than eight of this size (with standard errors). So the gap isn't converged in size, probably since a larger cell holds a deeper tail state. In r²SCAN those cells were 1.3 ± 0.8% denser, and their mean bonds 0.1 to 0.2% longer. For ten cells drawn at random across the films, r²SCAN in VASP (at 600 eV, with its own PAW datasets) gave gaps at Γ 1.2 to 2.7% narrower than our DFT code's, and pressures of 0.8 to 1.1 GPa, which our DFT code's stiffnesses turn into 0.8 to 1.2% more volume. With harder datasets, at 750 eV and Γ alone, one of them had −0.6 GPa.", "lab_check": "Against measured films, r²SCAN's densities of InGaZnO₄, In₂O₃ and Ga₂O₃ were 2.3% off and the peaks of six bond lengths 0.9% (root mean squares), within our bars of 5 and 2%. Ten measured gaps, of eight compositions from In:Ga:Zn 1:0:1 to Ga₂O₃, were compared with the nearest of ours. On average HSE06's were 21% too narrow, which misses our bar of 15%, r²SCAN's 56%, TASK's 25% and those of G₀W₀ on r²SCAN 6%, while HISS's were 8% too wide, DD-PBE0's 9% and DD-RSH-CAM's 34%. A measured gap is an extrapolated onset, which leaves out the tail states that set these. HSE06's changes with composition were off by 18% of the measured changes (0.14 eV), within our bar of 50%. With no bar set, for InGaZnO₄ and Ga₂O₃ the root of DD-PBE0's ε∞ was 3 to 5% under the refractive index at 620 to 980 nm, and that ε∞ with the ions' part was 1 and 10% over the static permittivity. The masses and edges weren't checked.", "cell": 3, "structure_in_r²SCAN": {"cube's_side_Å": 12.9451, "positions_Å": ["In 7.554 12.298 10.393", "In 9.951 2.641 8.155", "In 1.297 7.593 10.513", "In 11.200 1.105 1.757", "In 2.851 5.700 0.260", "In 1.859 0.627 1.520", "In 12.935 3.466 0.188", "In 8.101 7.589 1.685", "In 12.417 2.356 9.982", "In 9.240 1.932 5.027", "In 7.965 5.190 12.773", "In 2.372 9.779 8.436", "In 10.935 5.100 2.341", "In 5.978 8.427 9.211", "In 11.349 10.223 6.686", "In 6.117 7.133 5.595", "In 5.952 0.691 6.170", "In 11.307 5.022 5.868", "In 9.990 10.911 12.128", "In 5.194 0.588 2.500", "In 2.812 0.866 4.761", "In 8.979 9.622 9.030", "In 9.744 11.700 3.733", "In 7.788 0.238 0.637", "Ga 2.874 3.539 2.428", "Ga 4.974 1.370 9.683", "Ga 10.434 7.770 11.857", "Ga 0.091 8.056 5.474", "Ga 7.765 2.724 10.542", "Ga 3.484 9.201 0.036", "Ga 8.441 12.515 7.090", "Ga 12.698 12.625 12.264", "Ga 5.264 4.410 10.389", "Ga 11.387 6.889 8.690", "Ga 7.598 9.935 5.888", "Ga 12.379 0.133 4.651", "Ga 11.886 9.912 9.747", "Ga 1.516 8.655 2.526", "Ga 0.556 2.328 6.729", "Ga 4.745 10.597 6.027", "Ga 3.320 5.487 5.116", "Ga 0.990 5.576 7.519", "Ga 8.197 5.143 3.706", "Ga 5.707 7.017 12.268", "Ga 12.747 6.897 0.649", "Ga 5.632 3.317 4.791", "Ga 10.980 8.927 2.007", "Ga 12.904 11.143 2.240", "Ga 8.542 6.774 7.377", "Ga 7.175 10.624 2.666", "Ga 0.321 9.749 12.576", "Ga 3.778 10.758 3.043", "Ga 6.791 4.013 7.541", "Ga 1.582 10.742 5.158", "Ga 8.103 2.769 2.026", "Ga 2.074 1.288 11.148", "Ga 2.172 4.466 10.475", "Ga 9.709 7.781 4.645", "Ga 10.586 4.604 10.759", "Ga 4.534 12.394 12.207", "Zn 6.537 9.947 12.559", "Zn 3.134 0.361 7.696", "Zn 5.515 5.959 2.726", "Zn 5.767 11.467 8.420", "Zn 5.321 3.421 1.024", "Zn 0.478 12.563 8.750", "Zn 3.676 3.323 7.560", "Zn 0.917 5.923 3.304", "Zn 3.656 6.548 8.052", "Zn 10.584 12.738 8.956", "Zn 10.048 1.633 11.910", "Zn 0.114 3.032 3.655", "O 4.550 6.579 4.348", "O 3.151 1.566 9.736", "O 2.298 4.658 3.835", "O 3.153 9.419 1.896", "O 6.175 8.476 11.301", "O 2.384 1.959 6.615", "O 4.360 4.126 5.849", "O 10.700 6.424 10.471", "O 5.912 2.660 10.653", "O 7.365 5.550 6.634", "O 3.357 10.235 4.804", "O 9.443 8.477 2.979", "O 11.394 3.162 11.748", "O 8.958 7.016 12.676", "O 1.757 4.036 1.031", "O 1.484 5.821 11.563", "O 5.934 9.198 5.484", "O 7.973 0.341 5.445", "O 6.348 5.593 11.253", "O 12.613 1.875 5.175", "O 0.066 9.254 1.417", "O 11.271 8.685 5.185", "O 1.124 10.351 3.426", "O 10.502 1.419 9.942", "O 8.483 11.764 2.002", "O 9.898 0.671 7.337", "O 4.020 2.204 1.708", "O 1.200 2.996 11.110", "O 0.743 11.590 0.558", "O 5.240 4.354 8.540", "O 6.448 11.438 6.488", "O 4.195 4.881 1.682", "O 10.288 9.216 10.671", "O 3.763 4.470 11.411", "O 8.434 8.117 5.991", "O 9.350 1.775 0.933", "O 2.415 4.656 8.665", "O 12.198 10.844 11.475", "O 12.834 0.012 2.780", "O 10.455 0.742 3.734", "O 7.881 11.371 12.270", "O 2.148 11.831 8.389", "O 0.206 6.436 9.013", "O 11.856 3.057 2.051", "O 4.893 1.608 4.438", "O 12.887 1.405 8.181", "O 0.127 4.088 6.835", "O 12.347 4.862 3.928", "O 4.855 1.498 7.846", "O 6.896 9.301 1.434", "O 0.645 9.326 9.548", "O 9.486 11.534 10.010", "O 10.891 12.833 12.778", "O 4.080 12.510 6.026", "O 1.192 7.683 4.068", "O 1.476 6.909 1.515", "O 0.472 0.384 10.684", "O 11.155 10.706 2.534", "O 4.388 10.175 7.854", "O 6.471 6.450 0.914", "O 0.747 9.615 6.386", "O 11.263 3.961 9.156", "O 3.025 7.936 9.284", "O 5.330 12.658 10.485", "O 10.294 9.191 0.312", "O 11.878 11.350 8.495", "O 12.644 6.604 6.455", "O 5.699 0.117 0.476", "O 8.168 10.473 4.252", "O 2.461 6.249 6.549", "O 3.176 12.548 2.823", "O 5.369 7.254 7.655", "O 11.906 5.296 0.385", "O 8.880 4.020 11.277", "O 2.920 0.360 12.492", "O 6.455 4.207 3.444", "O 0.264 1.301 0.328", "O 4.604 10.574 12.526", "O 8.127 1.138 11.431", "O 9.809 5.921 4.521", "O 7.146 1.283 2.479", "O 9.037 10.683 7.062", "O 3.988 7.427 12.757", "O 7.230 6.763 3.688", "O 6.966 10.309 9.419", "O 1.830 2.060 3.202", "O 7.117 3.439 0.591", "O 11.654 7.181 2.157", "O 6.823 2.781 6.130", "O 10.095 3.350 6.234", "O 8.011 7.801 8.782", "O 10.209 6.071 7.530", "O 8.005 3.214 8.751", "O 11.297 11.711 5.271", "O 7.205 0.047 8.426", "O 1.945 9.154 12.011", "O 1.173 12.514 5.321", "O 9.001 3.382 3.530", "O 5.523 11.391 3.054", "O 11.046 8.777 8.299", "O 12.449 7.949 12.071", "O 8.903 5.366 1.894"], "greatest_shear_stress_from_being_held_cubic_GPa": 0.9}, "network_in_r²SCAN": {"percent_of_atoms_by_their_number_of_bonds": {"In": {"4": 8, "5": 12, "6": 79}, "Ga": {"4": 61, "5": 39}, "Zn": {"3": 8, "4": 50, "5": 42}, "O": {"3": 61, "4": 38, "5": 1}}, "bonds'_quartiles_Å": {"In–O": [2.113, 2.171, 2.238], "Ga–O": [1.847, 1.875, 1.918], "Zn–O": [1.953, 2.002, 2.094]}, "percent_of_linked_polyhedra_that_share": {"a corner": 80, "an edge": 20, "a face": 1}, "radius_of_a_cell's_widest_void_to_the_nuclei_Å": 2.5, "Bragg_strength": 0.17, "percent_of_crystal-like_atoms": 2, "mean_Bader_charges_e": {"In": 1.96, "Ga": 1.95, "Zn": 1.32, "O": -1.31}}, "edge_states_in_HSE06": {"highest_filled": {"atoms_that_it_is_spread_over": 10, "percent_on": {"In": 2, "Ga": 3, "Zn": 11, "O": 84}}, "lowest_empty": {"atoms_that_it_is_spread_over": 152, "percent_on": {"In": 22, "Ga": 19, "Zn": 7, "O": 52}}}, "warnings_on_these_values": ["permittivities: soft_polar_mode"], "values": {"gap, in eV": {"r²SCAN": 1.6, "TASK": 2.58, "HSE06": 2.73, "HISS": 3.66, "DD-PBE0": 3.75, "DD-RSH-CAM": 4.56, "G₀W₀ on r²SCAN": 3.22}, "valence edge against a reference at the O atoms, in eV": {"r²SCAN": -10.2, "TASK": -10.69, "HSE06": -11.04, "HISS": -12.03, "DD-PBE0": -11.68, "DD-RSH-CAM": -12.5}, "conduction edge against a reference at the O atoms, in eV": {"r²SCAN": -8.6, "TASK": -8.11, "HSE06": -8.31, "HISS": -8.38, "DD-PBE0": -7.94, "DD-RSH-CAM": -7.94}, "electron's effective mass, in m₀": {"r²SCAN": 0.244, "TASK": 0.297, "HSE06": 0.264}, "optical permittivity ε∞": {"r²SCAN": 3.94, "DD-PBE0": 3.58}, "ions' part of the static permittivity": {"r²SCAN": 9.0}, "density, in g/cm³": {"r²SCAN": 5.88}, "mean In–O bond, in Å": {"r²SCAN": 2.193}, "mean Ga–O bond, in Å": {"r²SCAN": 1.894}, "mean Zn–O bond, in Å": {"r²SCAN": 2.03}, "mean number of bonds of In": {"r²SCAN": 5.71}, "mean number of bonds of Ga": {"r²SCAN": 4.39}, "mean number of bonds of Zn": {"r²SCAN": 4.33}, "mean number of bonds of O": {"r²SCAN": 3.4}}, "ageing_in_r²SCAN": {"trials": 413, "of_which_lowered_the_cell": 4, "lower_forms_taken": 3, "each_cell's_fall_in_energy_eV": [0.74], "like_trials_afterwards_at_random_sites": 24, "falls_of_over_0.04_eV_in_those": []}, "note_on_the_runs": "A run of the ageing, or of its test, holds dozens to hundreds of relaxations, of which only the longest gives the steps and atoms below. A figure in a warning there is one run's.", "run_times": ["anneals by molecular dynamics, and relaxations with a learned potential, and not DFT, 7 runs (174 atoms): 126 to 1,108 s each on one shared H100.", "r²SCAN relaxation of the atoms and the volume, in our DFT code (174 atoms): 38 s on 16 vCPUs (AMD EPYC).", "r²SCAN relaxations that age the cell, in our DFT code, 2 runs (173 to 175 atoms): 242 to 1,214 s each on one H200.", "r²SCAN relaxation of the atoms and the volume, in our DFT code (174 atoms): 10 s on one H200.", "permittivities by perturbation theory, in r²SCAN and then DD-PBE0, in our DFT code (174 atoms): 172 s on one H200.", "single points in r²SCAN, TASK, HSE06, HISS, DD-PBE0, DD-RSH-CAM, with the search for lower states, in our DFT code (174 atoms): 223 s on one H200.", "G₀W₀ on r²SCAN, in our DFT code (174 atoms): 36 s on one H200.", "effective masses by perturbation theory, in r²SCAN, TASK and HSE06, in our DFT code (174 atoms): 21 s on one H200.", "r²SCAN relaxations that test the cell's ageing, in our DFT code (173 atoms): 102 s on one H200."]}